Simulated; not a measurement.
{"formula": "BiNi4O8", "space_group": "R-3", "property": "relaxed structure and formation energy", "method": {"name": "r²SCAN+U (U = 2.4 eV on Ni)", "program": "dft", "known_error": "On oxides and halides with a U in our tests, it missed measured formation enthalpies by 0.03 eV per atom and volumes by 1% on average. Its competing phases and elements may have used one too. Put on one zero, their energies agreed within 0.13 meV per atom in nine of ten, but about one magnetic run in fifty ended in another state."}, "notes": ["A learned potential took the relaxation's first steps, and DFT finished it. No distortion of lower symmetry was looked for, except any that an order of spins or orbitals brings, so the crystal may be unstable against one.", "The values with spin–orbit coupling rest on a further run, with no atom moved and the spins started along c. All the others leave it out. In our tests on four compounds of Pb, formation energies lay 0.12 eV per atom below measured enthalpies on average without the coupling, and 0.03 below with it.", "The hull is built from a list of measured and predicted phases of these elements, in the same method. Most of those were relaxed by a learned potential and then loosely by DFT, which in a few left the potential's cell as it was.", "The energies of the metals with a U, and of O₂, F₂ and Cl₂, each have a shift that is fitted to measured formation enthalpies.", "A label such as Ni1 counts that element's sites, in the structure's order.", "The formation energy is relative to rhombohedral Bi, Ni's fitted energy and O₂'s fitted energy.", "Our list of phases has no other structure of this formula, so none was compared.", "r²SCAN+U can choose the wrong magnetic order, or give one to a crystal that really has none."], "caution": "Some of these results are doubtful; see the notes after them.", "structure": {"cell": {"a": 5.768, "c": 15.442}, "sites": [["Bi", "3a", 0, 0, 0], ["Ni", "3b", 0, 0, 0.5], ["Ni", "9d", 0.5, 0, 0.5], ["O", "6c", 0, 0, 0.2229], ["O", "18f", 0.0121, 0.4834, 0.7601]], "relaxed_in": "r²SCAN+U (U = 2.4 eV on Ni)", "before_relaxation": {"source": "a calculated one from the Alexandria database", "space_group": "R-3", "cell": {"a": 5.85, "c": 15.579}, "sites": [["Bi", "3a", 0, 0, 0], ["Ni", "3b", 0, 0, 0.5], ["Ni", "9d", 0.5, 0, 0.5], ["O", "6c", 0, 0, 0.2234], ["O", "18f", 0.0126, 0.4854, 0.7609]]}}, "values": {"formation_energy_eV_per_atom": -0.913, "energy_above_hull_meV_per_atom": 133, "band_gap_eV": 0.0, "states_at_fermi_level_per_eV_per_atom": 0.06, "unenhanced_sommerfeld_coefficient_mJ_per_K2_per_mol_of_atoms": 0.14, "density_g_per_cm3": 6.4, "volume_Å3_per_atom": 11.41, "magnetic_order": "antiferromagnetic", "kind_of_order_is_decided_in_this_method": true, "net_moment_μB_per_formula_unit": 0.0, "formation_energy_with_spin_orbit_eV_per_atom": -0.876, "band_gap_with_spin_orbit_eV": 0.0, "states_at_fermi_level_with_spin_orbit_per_eV_per_atom": 0.05, "dimensions_of_bonding": 3, "is_polar": false, "nearest_neighbours_Å": {"Ni–O": 1.88, "Bi–O": 2.16}, "neighbours": {"Bi": "6 O at 2.16 Å [BiO₆ octahedron, angles 80 to 100°]", "Ni1": "6 O at 2.07 Å [NiO₆ octahedron]", "Ni2": "6 O (2 at 1.88, 2 at 1.90 and 2 at 2.09 Å) [NiO₆ octahedron, uneven bonds, angles 81 to 99°]", "O1": "3 Ni at 1.88 Å", "O2": "3 Ni (1 at 1.90, 1 at 2.07 and 1 at 2.09 Å) and 1 Bi at 2.16 Å"}, "shortest_distances_of_other_pairs_Å": {"Ni–Ni": 2.88, "Bi–Ni": 3.07}, "lowest_mixture_of_other_formulas": [{"formula": "Ni7O8", "space_group": "Fm-3m", "share_of_atoms": 0.659, "formation_energy_eV_per_atom": -1.166, "structure_is_from": "our own calculations"}, {"formula": "BiO2", "space_group": "C2/c", "share_of_atoms": 0.231, "formation_energy_eV_per_atom": -1.199, "structure_is_from": "the Materials Project"}, {"formula": "O2", "share_of_atoms": 0.11}], "energy_above_that_mixture_meV_per_atom": 133}, "notes_on_the_results": {"notes": ["The states at the Fermi level are averaged over about 0.1 eV. Its bands overlap so little that this average may be what gives it most of them, so they and the Sommerfeld coefficient are only rough.", "Occupations of the d shells' natural orbitals, out of 1 for each spin, with U = 2.4 eV on Ni: Ni1, majority 1.00 × 3, 0.98, 0.97 and minority 1.00 × 2, 0.99, 0.15, 0.14; Ni2, majority 1.00, 0.99 × 3, 0.61 and minority 0.99 × 2, 0.98, 0.38, 0.25.", "The electrons with a U may settle in several states, and this is the lowest that a search found in this cell.", "It has no gap, as the valence and conduction bands overlap, by at least 0.05 eV.", "With spin–orbit coupling it has no gap, as the valence and conduction bands overlap by at least 0.04 eV. Without it there is none, as they overlap by at least 0.05 eV. The two overlaps come from different k-points, so a change in them needn't all be the coupling's.", "The crystal comes out as a metal with its U, which suits insulators: a U favours moments, and an order of charges or orbitals that would open a gap can be missed."]}, "run_times": {"relaxation_and_ground_state": ["The learned potential PET-OMat, first guess at the structure, which DFT may not use (13 atoms): 7 s on 4 vCPUs (Intel Xeon).", "r²SCAN+U single point, 8 runs: from 7 s (13 atoms, 4×4×4 k-mesh, spin-polarised) to 26 s (26 atoms, 18 k-points, spin-polarised, light settings) on 4 vCPUs, summing to 1.9 min.", "r²SCAN+U single point, 10 runs (spin-polarised, light settings): from 8 s (13 atoms, 6×6×6 k-mesh) to 48 s (26 atoms, 108 k-points) on 16 vCPUs (AMD EPYC), summing to 3.3 min.", "r²SCAN+U search for the lowest filling of the orbitals, 3 runs (spin-polarised, light settings): from 18 s (13 atoms, 16 k-points) to 51 s (26 atoms, 8 k-points) on 4 vCPUs, summing to 1.8 min.", "r²SCAN+U relaxation (13 atoms, 320 k-points, spin-polarised, 8 steps): 5 s on one H100 GPU.", "r²SCAN+U relaxation, 7 runs: from 13 s (13 atoms, 245 k-points, 6 steps) to 4.3 min (26 atoms, 392 k-points, spin-polarised, 5 steps) on 16 vCPUs, summing to 9.9 min.", "r²SCAN+U single point with band energies, 3 runs (26 atoms, 392 k-points, spin-polarised): from 2.5 min (bands at 15 k-points) to 5.0 min (bands at 394 k-points) on 16 vCPUs (AMD EPYC), summing to 10 min.", "r²SCAN+U single point with density of states (26 atoms, 64 k-points, 512-point k-mesh for the density of states, spin-polarised): 2.2 min on 16 vCPUs (AMD EPYC).", "r²SCAN+U+SOC single point with density of states (26 atoms, 64 k-points, 512-point k-mesh for the density of states): 23 min on 16 vCPUs (AMD EPYC).", "r²SCAN+U+SOC single point with band energies (26 atoms, 64 k-points, bands at 15 k-points): 9.4 min on 16 vCPUs (AMD EPYC).", "Together these used 16 vCPU-hours and 5 s of an H100."]}}